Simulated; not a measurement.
{"formula": "La2Fe2Sn2C", "space_group": "C2/m", "property": "Bader charges", "method": {"name": "r²SCAN, with Bader's analysis of the density", "program": "our DFT code", "known_error": "In our tests on over 100 crystals, our DFT code's and VASP's mean charges of an element differed by 0.01 e in the median, and by about 0.3 e at most, in perchlorates, where our DFT code's match a calculation with all the electrons."}, "notes": ["A Bader charge is not an oxidation state: in a salt it's usually smaller, and in an alloy it also counts how the atoms share the space.", "Our own script averages the atoms' charges, and gives any maximum of the density on a bond between two like atoms of a non-metal or metalloid to those atoms.", "Electrons between the atoms, as in an electride, count as an atom's unless the density has a maximum there.", "The values leave out spin–orbit coupling.", "The remaining notes are on the crystal's structure and ground state.", "r²SCAN puts the magnetic metals Cr, Fe and Co too low in energy beside many of their compounds, so one that has been made can seem unstable, most of all where that element is among its competing phases.", "r²SCAN can give a metal moments that are too large, or that the real one lacks, and can choose the wrong order."], "caution": "The crystal's structure or ground state is in some doubt; see the notes after the results.", "structure": {"cell": {"a": 11.735, "b": 4.377, "c": 7.588, "beta": 128.97}, "sites": [["La", "4i", 0.4474, 0, 0.1744], ["Fe", "4i", 0.1816, 0, 0.2726], ["Sn", "4i", 0.1681, 0, 0.6138], ["C", "2a", 0, 0, 0]], "relaxed_in": "r²SCAN", "starting_structure": "a calculated one from the Alexandria database"}, "values": {"mean_charges_e": {"La": 1.53, "Fe": 0.09, "Sn": -0.89, "C": -1.47}, "mean_basin_volumes_Å3": {"La": 23.0, "Fe": 15.6, "Sn": 29.7, "C": 14.9}}, "ground_state": {"method": "r²SCAN", "program": "our DFT code", "energy_above_hull_meV_per_atom": 102, "magnetic_order": "antiferromagnetic"}, "notes_on_the_results": {"notes": ["The remaining notes are on the crystal's structure and ground state.", "In its magnetic order, a distortion strains the crystal by up to 0.5% and shifts atoms by up to 0.02 Å, which is averaged out in the structure that is given."]}, "run_times": {"this_property": ["Our DFT code, r²SCAN single point with Bader charges (14 atoms, 384 k-points, spin-polarised): 3.1 min on 16 vCPUs (Intel Xeon)."]}}